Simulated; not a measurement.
{"formula": "Na4I3Br", "space_group": "P2/c", "property": "electric field gradients and quadrupole couplings", "method": {"name": "r²SCAN+rVV10", "program": "dft", "known_error": "In our tests on 74 crystals, 83 quadrupole couplings of various elements lay typically 10% from the measured ones, and within 25% four times in five, though small ones can be far off."}, "notes": ["The gradients are for atoms at rest. Vzz is the tensor's principal value of largest size. A coupling is the size of eQVzz/h, for the isotope's tabulated quadrupole moment Q (Stone, IAEA, INDC(NDS)-0833, 2021). A site's number counts its element's sites in the structure's order.", "Spin–orbit coupling is left out, which can move the gradients at and beside I. In our tests it moved some heavy elements' by next to nothing, and Bi's in Bi₂Se₃ by over half.", "The remaining notes are on the crystal's structure and ground state.", "The gap of a halide in r²SCAN+rVV10 is typically 25 to 35% too narrow, by our tests.", "With spin–orbit coupling a gap in r²SCAN+rVV10 is usually too narrow, so it needn't be nearer the real one than the gap without."], "caution": "Some of these results are doubtful; see the notes after them.", "values": {"sites": {"Na1": {"Vzz_1e21_V_per_m2": 0.182, "asymmetry": 0.47, "isotope": "23Na", "quadrupole_coupling_size_MHz": 0.457, "highest_NQR_line_MHz": 0.237}, "Na2": {"Vzz_1e21_V_per_m2": -0.172, "asymmetry": 0.42, "isotope": "23Na", "quadrupole_coupling_size_MHz": 0.433, "highest_NQR_line_MHz": 0.223}, "I1": {"Vzz_1e21_V_per_m2": 2.22, "asymmetry": 0.66, "isotope": "127I", "quadrupole_coupling_size_MHz": 36.9, "highest_NQR_line_MHz": 10.3}, "I2": {"Vzz_1e21_V_per_m2": 3.73, "asymmetry": 0.18, "isotope": "127I", "quadrupole_coupling_size_MHz": 62.0, "highest_NQR_line_MHz": 18.5}, "I3": {"Vzz_1e21_V_per_m2": -3.64, "asymmetry": 0.44, "isotope": "127I", "quadrupole_coupling_size_MHz": 60.6, "highest_NQR_line_MHz": 17.6}, "Br": {"Vzz_1e21_V_per_m2": -1.19, "asymmetry": 0.97, "Vzz_axis": "at 48° to its shortest bond (to Na)", "isotope": "79Br", "quadrupole_coupling_size_MHz": 8.86, "highest_NQR_line_MHz": 5.08}}}, "structure": {"cell": {"a": 7.691, "b": 8.888, "c": 7.69, "beta": 109.51}, "sites": [["Na", "4g", 0.2547, 0.134, 0.0092], ["Na", "4g", 0.2652, 0.3831, 0.497], ["I", "2e", 0, 0.1267, 0.25], ["I", "2e", 0, 0.6231, 0.25], ["I", "2f", 0.5, 0.873, 0.25], ["Br", "2f", 0.5, 0.3781, 0.25]], "relaxed_in": "r²SCAN+rVV10", "starting_structure": "a calculated one from the Alexandria database"}, "ground_state": {"method": "r²SCAN+rVV10", "program": "dft", "energy_above_hull_meV_per_atom": 9, "magnetic_order": "none"}, "notes_on_the_results": {"notes": ["By Löwdin's projections, Br's p orbital along the axis of Vzz holds 1.92 electrons, and the two across it 1.92 each on average. These counts move charge from anions to cations, so they compare only between sites with like neighbours, and to about 0.03 electron. In our tests an imbalance of under 0.2 electron followed the gradient poorly.", "Where the asymmetry is near 1, Vzz's sign and axis say little."]}, "run_times": {"this_property": ["r²SCAN+rVV10 single point with electric field gradients (16 atoms, 72 k-points): 15 s on 16 vCPUs (Intel Xeon).", "r²SCAN+rVV10 single point (16 atoms, 72 k-points): 9 s on 16 vCPUs (AMD EPYC).", "Together these used 6.4 vCPU-minutes."]}}